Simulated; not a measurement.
{"formula": "Rb2CuF6", "space_group": "I4/mmm", "property": "Bader charges", "method": {"name": "r²SCAN, with Bader's analysis of the density", "program": "our DFT code", "known_error": "In our tests on over 100 crystals, our DFT code's and VASP's mean charges of an element differed by 0.01 e in the median, and by about 0.3 e at most, in perchlorates, where our DFT code's match a calculation with all the electrons."}, "notes": ["Sites are numbered by element in the order of the structure's list, and are given only where an element's atoms differ by 0.05 e or more.", "A Bader charge is not an oxidation state: in a salt it's usually smaller, and in an alloy it also counts how the atoms share the space.", "Our own script averages the atoms' charges, and gives any maximum of the density on a bond between two like atoms of a non-metal or metalloid to those atoms.", "The remaining notes are on the crystal's structure and ground state.", "r²SCAN can choose the wrong magnetic order, or give one to a crystal that really has none."], "caution": "The crystal's structure or ground state is in some doubt; see the notes after the results.", "values": {"mean_charges_e": {"Rb": 0.92, "Cu": 1.81, "F": -0.61}, "charges_of_unlike_sites_e": {"F1": -0.55, "F2": -0.64}, "mean_basin_volumes_Å3": {"Rb": 24.5, "Cu": 6.3, "F": 15.3}}, "structure": {"cell": {"a": 6.08, "c": 8.117}, "sites": [["Rb", "4d", 0, 0.5, 0.25], ["Cu", "2a", 0, 0, 0], ["F", "4e", 0, 0, 0.2161], ["F", "8h", 0.216, 0.216, 0]], "relaxed_in": "r²SCAN", "starting_structure": "a calculated one from the Materials Project"}, "ground_state": {"method": "r²SCAN", "program": "our DFT code", "energy_above_hull_meV_per_atom": 0, "magnetic_order": "antiferromagnetic", "kind_of_order_is_decided_in_this_method": false}, "notes_on_the_results": {"notes": ["The basins leave out 2% of the cell, where the density is under 0.001 electrons per bohr³.", "The remaining notes are on the crystal's structure and ground state.", "The crystal's relaxation began in space group Fm-3m with 9 atoms in the primitive cell, and didn't keep that symmetry.", "Learned potentials relaxed some other structures of this formula and put them higher, and DFT didn't calculate them, so one may still be lower.", "The magnetic order is undecided, since the lowest states are too close to rank with confidence.", "Without a U, the gap in r²SCAN of a compound with moments on an open d shell can be several times too narrow."]}, "run_times": {"this_property": ["Our DFT code, r²SCAN single point with Bader charges (18 atoms, 144 k-points, spin-polarised): 23 s on 16 vCPUs (Intel Xeon)."]}}